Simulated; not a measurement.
{"formula": "Sr2Al2Si", "space_group": "C2/m", "property": "electric field gradients and quadrupole couplings", "method": {"name": "r²SCAN", "program": "dft", "known_error": "In our tests on 74 crystals, 83 quadrupole couplings of various elements lay typically 10% from the measured ones, and within 25% four times in five, though small ones can be far off."}, "notes": ["The gradients are for atoms at rest. Vzz is the tensor's principal value of largest size. A coupling is the size of eQVzz/h, for the isotope's tabulated quadrupole moment Q (Stone, IAEA, INDC(NDS)-0833, 2021). A site's number counts its element's sites in the structure's order."], "caution": "Some of these results are doubtful; see the notes after them.", "structure": {"cell": {"a": 12.401, "b": 4.228, "c": 11.602, "beta": 113.5}, "sites": [["Sr", "4i", 0.109, 0, 0.3951], ["Sr", "4i", 0.2861, 0, 0.8554], ["Al", "4i", 0.0327, 0, 0.9103], ["Al", "4i", 0.3916, 0, 0.3842], ["Si", "4i", 0.4352, 0, 0.1864]], "relaxed_in": "r²SCAN", "starting_structure": "a calculated one from the Alexandria database"}, "values": {"sites": {"Sr1": {"Vzz_1e21_V_per_m2": -3.08, "asymmetry": 0.66, "isotope": "87Sr", "quadrupole_coupling_size_MHz": 22.7, "highest_NQR_line_MHz": 3.65}, "Sr2": {"Vzz_1e21_V_per_m2": 2.4, "asymmetry": 0.64, "isotope": "87Sr", "quadrupole_coupling_size_MHz": 17.7, "highest_NQR_line_MHz": 2.85}, "Al1": {"Vzz_1e21_V_per_m2": -1.47, "asymmetry": 0.57, "Vzz_axis": "towards a neighbouring Al", "isotope": "27Al", "quadrupole_coupling_size_MHz": 5.22, "highest_NQR_line_MHz": 1.48}, "Al2": {"Vzz_1e21_V_per_m2": 1.68, "asymmetry": 0.79, "Vzz_axis": "along b", "isotope": "27Al", "quadrupole_coupling_size_MHz": 5.95, "highest_NQR_line_MHz": 1.63}, "Si": {"Vzz_1e21_V_per_m2": 0.76, "asymmetry": 0.52}}}, "ground_state": {"method": "r²SCAN", "program": "dft", "energy_above_hull_meV_per_atom": 69, "magnetic_order": "none"}, "notes_on_the_results": {"notes": ["By Löwdin's projections, Al1's p orbital along the axis of Vzz holds 0.77 electrons, and the two across it 0.75 each on average; Al2's p orbital along the axis of Vzz holds 0.73 electrons, and the two across it 0.77 each on average. These counts move charge from anions to cations, so they compare only between sites with like neighbours, and to about 0.03 electron. In our tests an imbalance of under 0.2 electron followed the gradient poorly.", "At Sr1, Sr2 and Si, a coarser mesh of k-points may change the gradient by up to a quarter, or by 0.04 × 10²¹ V/m² where it is small."]}, "run_times": {"this_property": ["r²SCAN single point with electric field gradients, 2 runs (10 atoms): 12 s (675 k-points) and 22 s (1,600 k-points) on 16 vCPUs (AMD EPYC).", "r²SCAN single point (10 atoms, 384 k-points): 9 s on 16 vCPUs (AMD EPYC).", "Together these used 11 vCPU-minutes."]}}